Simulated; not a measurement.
{"formula": "KZr2F8", "space_group": "C2/m", "property": "magnetic ground state among collinear orders", "method": {"name": "r²SCAN", "program": "dft", "known_error": "On oxides and halides that come out as metals without a U in our tests, it told rightly whether a magnet has a net moment or is an antiferromagnet in 25 of 44, and gave moments to 32 of 38 that have no magnetic order. Its competing phases and elements may have used any of our builds. Put on one zero, their energies agreed within 0.13 meV per atom in nine of ten, but about one magnetic run in fifty ended in another state."}, "notes": ["The moments are spins alone, and a site's is that within a sphere whose radius is about 0.4 of its atom's shortest bond.", "The polarisation is averaged over about 0.1 eV.", "Without a U, r²SCAN can turn an insulating oxide or halide with moments into a metal.", "r²SCAN can give a metal moments that are too large, or that the real one lacks, and can choose the wrong order."], "caution": "Some of these results are doubtful; see the notes after them.", "values": {"magnetic_order": "ferromagnetic", "kind_of_order_is_decided_in_this_method": false, "net_moment_μB_per_formula_unit": 1.0, "magnetisation_T": 0.084, "site_moments_μB": {"Zr": 0.24}, "spin_polarisation_at_fermi_level_percent": 100, "whole_band_gap_of_the_insulating_spin_eV": 7.15, "list_of_orders": [{"order": "parallel spins", "energy_meV_per_magnetic_atom": 0}, {"order": "spins opposed in 1/3 of the Zr–Zr pairs at 3.64 Å, none at 4.16 Å and none at 5.04 Å", "energy_meV_per_magnetic_atom": 1.9}, {"order": "spins opposed in 1/3 of the Zr–Zr pairs at 3.64 Å, none at 4.16 Å and half at 5.04 Å", "energy_meV_per_magnetic_atom": 3.8}, {"order": "spins opposed in 2/3 of the Zr–Zr pairs at 3.64 Å, none at 4.16 Å and half at 5.04 Å", "energy_meV_per_magnetic_atom": 5.3}, {"order": "spins opposed in none of the Zr–Zr pairs at 3.64 Å, all at 4.16 Å and all at 5.04 Å", "energy_meV_per_magnetic_atom": 18.0}]}, "structure": {"cell": {"a": 6.701, "b": 10.097, "c": 4.158, "beta": 100.55}, "sites": [["K", "2a", 0, 0, 0], ["Zr", "4h", 0, 0.3203, 0.5], ["F", "4g", 0, 0.2664, 0], ["F", "4i", 0.4066, 0, 0.2332], ["F", "8j", 0.1908, 0.1432, 0.5659]], "relaxed_in": "r²SCAN", "starting_structure": "a calculated one from the Alexandria database"}, "ground_state": {"method": "r²SCAN", "program": "dft", "energy_above_hull_meV_per_atom": 25}, "notes_on_the_results": {"notes": ["By their coarse meshes of k-points, the list's energies can be several meV off.", "The magnetic order is undecided, since the lowest states are too close to rank with confidence. One of them has opposed spins and no net moment, and the values are for another. The pairs that F bridges at over 140° are Zr–F–Zr at 4.16 Å (151°).", "This is the lowest state found from 14 collinear starts. The list's distances and energies, per Zr, are from rougher runs with fewer k-points, on the structure relaxed from parallel spins. With the full k-points, and relaxed only where that promised a gain, the best other state lies 1.8 meV per Zr higher. The list leaves out further states, from +6.2 up.", "The ground state's Fermi level lies about 0.6 eV above a gap of about 5.8 eV, with 1 electron between them for every 11 atoms. It is a half-metal, with its gap in the minority spin."]}}